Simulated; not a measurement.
{"formula": "CaV2O6", "space_group": "C2/m", "property": "point defect", "of": {"defect": "La on Ca's site"}, "method": {"name": "r²SCAN supercell at one k-point, searched from several starting structures in PBEsol, relaxed in VASP, given its energies by single points in our DFT code, corrected for its size, and set against HSE06's band edges", "program": "VASP 6.6.1 for the supercells' structures, with our DFT code for their energies, our DFT code for the band edges and the permittivity, our DFT code for the search for higher spins, and pydefect 0.10.1 for the correction", "known_error": "Twenty donors' levels were 0.15 eV from measured ones on average, but the seven deeper than 0.1 eV were 0.4 off and the worst 1.4; formation energies were 0.5 eV off for Schottky and Frenkel pairs, nearly all in halides, and a like calculation of neutral oxygen vacancies was 0.8 eV off. All those tests but the oxygen vacancies' had VASP's energies for the supercells, and not our DFT code's. For those energies the cells weren't relaxed again in our DFT code, which would usually change the energies only slightly. A capture's relaxation and emission peak are more sensitive to that."}, "notes": ["Charges from +1 to −1 were calculated, in a supercell of 54 atoms whose images lie 9.5 Å apart. There, at one mean-value k-point, away from Γ, VASP relaxed ten defect structures with PBEsol, and then, with r²SCAN, the best at each charge that the defect held. A relaxation stops, often at its first step in the second functional, once it is predicted to gain under 4 meV more in the first or 8 meV in the second, and that gain is counted. One that runs out of steps may have up to 50 meV left. The size correction (after Kumagai and Oba) uses a static permittivity of 7.4 to 17.5 by axis.", "Only the nearest neighbours are listed, so longer bonds may be left out. In such a compound of V, HSE06's gap may be too wide as well as too narrow, and the levels' depths err with it. The edges' error also passes into the formation energies of charged states, and of those with a shallow or localised carrier.", "The remaining notes are on the crystal's structure and ground state.", "A crystal with this formula and space group has been made, but this one began from another, predicted structure, and needn't have the same arrangement of atoms.", "In our tests on thirteen oxides of pentavalent V, the gap in r²SCAN was from 13% narrower than the measured one to 30% wider, and more often wider."], "caution": "Some of these results are doubtful; see the notes after them.", "structure": {"cell": {"a": 10.111, "b": 3.636, "c": 7.131, "beta": 103.51}, "sites": [["Ca", "2a", 0, 0, 0], ["V", "4i", 0.2362, 0, 0.6712], ["O", "4i", 0.0901, 0, 0.7282], ["O", "4i", 0.246, 0, 0.3964], ["O", "4i", 0.36, 0, 0.874]], "relaxed_in": "r²SCAN", "starting_structure": "a calculated one from the Alexandria database"}, "values": {"host_band_gap_eV": 4.51, "stable_charges": [1, 0], "further_charges_may_be_stable": true, "transition_levels": [{"charges": "+1/0", "above_valence_band_eV": 3.54, "below_conduction_band_eV": 0.96}], "formation_energy_with_fermi_level_at_valence_band_top_eV": {"+1": -2.37, "0": 1.18}, "formation_energy_with_fermi_level_in_mid_gap_eV": -0.11, "growth_for_these_energies": {"favours_the_defect": "most", "chemical_potentials_from_elements_at_0_K_eV": {"La": -8.42, "Ca": -6.13}, "in_equilibrium_with": ["solid Ca₂V₂O₇ from the Materials Project", "solid V₆O₁₃ from the Materials Project", "solid LaVO₄ from the Materials Project"]}, "unpaired_electrons": {"+1": 0, "0": 1}, "capture_of_a_carrier": {"charge_before": 0, "captures": "hole", "zero_phonon_line_eV": 3.54, "relaxation_energy_eV": 0.36, "mean_phonon_energy_meV": null, "huang_rhys_factor": null, "classical_barrier_to_nonradiative_capture_eV": null, "emission_peak_if_radiative_eV": 3.19, "emission_width_at_300_K_eV": null}}, "ground_state": {"method": "r²SCAN", "program": "our DFT code", "energy_above_hull_meV_per_atom": 0, "magnetic_order": "none"}, "notes_on_the_results": {"notes": ["Aligned by the mean electrostatic potential, HSE06's valence-band top lies 0.72 eV below r²SCAN's, and its conduction-band bottom 0.63 eV above r²SCAN's, whose gap is 3.16 eV with the supercell's settings. Unless it is said below, a deep level stays put while those edges move, so its depth changes by that edge's shift.", "The formation energies and levels are from single points in our DFT code with r²SCAN, at the same k-point, on the structures that VASP relaxed: the perfect cell's and the defect's at charges of +1, 0 and −1. The elements' energies are our DFT code's too, as the chemical potentials are. The structures, the spins, the orbitals that decide which states count and the relaxation that follows a capture are VASP's. So are r²SCAN's own gap and band edges above, and the energy by which the perfect crystal traps a carrier, which therefore compares only roughly with the energies here.", "At a charge of +1, it has 6 O at 2.38 to 2.42 Å, where Ca had 6 O at 2.34 Å. At a charge of 0, with one unpaired electron and 74% of the atoms' spin on four V, it has 6 O at 2.40 Å, where Ca had 6 O at 2.34 Å.", "Where a closed shell's last filled and first empty orbitals lay close in energy and were at least partly localised, our DFT code relaxed it in r²SCAN both without spin and as a triplet. For the charge of −1, where they lay 0.02 eV apart, the triplet was then relaxed in VASP too, and there it lies 0.88 eV lower than the closed shell once the spread carriers have moved with the band edges (0.25 eV lower before), and so takes its place. No state with opposed spins and no net moment was sought.", "At a charge of 0 the defect can capture a hole from the valence-band top, which frees 3.54 eV. The atoms then move, by 0.5 amu^½ Å in mass-weighted distance, and give 0.36 eV to phonons, so the emission peaks at 3.19 eV. Of that relaxation, 0.28 eV is the correction for the cell's size, mostly for the ions' polarisation beyond it. The motion and its forces are only those within the cell. They relax too little within the cell for the phonons' energy to be told from noise, so the band's width isn't given. As it came, that energy is 98 meV, for a Huang–Rhys factor of 3.6, which is only for information. The two states' parabolas cross 7.1 eV up, which is the classical barrier to capture without light. Any error in HSE06's gap passes into these energies. With so little relaxation the barrier can't be told from noise either. The hole is taken from its band's edge, though by this method it first traps itself in this crystal, by 0.50 eV, which would lower the zero-phonon line by as much. In our tests in GaN, this method's emission peaks were 0.15 to 0.9 eV too low.", "Where La has a partly filled d or f shell, its levels are less sure, since r²SCAN misplaces such a shell. At a charge of −1 the extra electrons spread widely from each of the search's usual starting structures that settled in PBEsol, whose conduction band lies too low. A DX centre isn't ruled out.", "These further numbers aren't settled. A state at a charge of −1 isn't counted, since a carrier is too loosely held for this method to be trusted on its energy. If it is counted, then by r²SCAN's own states, at +1, 0 and −1, (0/−1) lies 0.05 eV below the conduction-band bottom. A carrier in a wide orbital is counted from its band edge there, and moves with it from r²SCAN to HSE06. The energy of so spread an electron depends on the cell. At its one k-point, the perfect crystal's lowest empty level lies 0.00 eV above the conduction-band bottom.", "O₂ is taken as no richer than at 1000 K and 1 bar, and all else is at 0 K. With the Fermi level less than 2.37 eV above the valence-band top its energy is below zero, so it would form until it had pushed the Fermi level back."]}, "run_times": {"this_property": ["Our DFT code, r²SCAN single point (9 atoms, 100 k-points): 7 s on 4 vCPUs (AMD EPYC).", "Our DFT code, HSE06 single point with band energies (9 atoms, 50 k-points, bands at 4 k-points): 43 s on 16 vCPUs (AMD EPYC).", "Our DFT code, r²SCAN single point with band energies (9 atoms, 162 k-points, bands at 4 k-points): 7 s on 4 vCPUs (AMD EPYC).", "Our DFT code, r²SCAN DFPT Γ-point phonons, permittivity and Born charges with their ground state (9 atoms, 100 k-points, further k-points of its own for the field's response): 17 s on 16 vCPUs (AMD EPYC).", "pydefect, finite-size charge corrections, 14 runs: 2 to 4 s each on 4 vCPUs, summing to 35 s.", "Our DFT code, r²SCAN relaxation of a supercell's atoms, to compare its spins, 2 runs (54 atoms, 1 k-point, 3 steps): 58 s and 2.1 min (spin-polarised) on 4 vCPUs (Intel Xeon).", "Our DFT code, r²SCAN single point, 4 runs (54 atoms, 1 k-point): from 16 s (charged cell) to 2.7 min (spin-polarised, charged cell) on 4 vCPUs (Intel Xeon), summing to 4.0 min.", "Its runs, timed or not, include those on the perfect crystal, and any on an element, but not those behind its hull of competing phases."]}}